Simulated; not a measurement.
{"formula": "Ti5AuZn4", "space_group": "Pmmm", "property": "magnetic ground state among collinear orders", "method": {"name": "r²SCAN", "program": "dft", "known_error": "On metals with no moment on V to Ni or in an f shell in our tests, it told rightly whether a magnet has a net moment or is an antiferromagnet in 4 of 7, gave moments to 7 of 18 that have no magnetic order, and made weak magnets' moments several times too large. Its competing phases and elements may have used any of our builds. Put on one zero, their energies agreed within 0.13 meV per atom in nine of ten, but about one magnetic run in fifty ended in another state."}, "notes": ["The moments are spins alone, and a site's is that within a sphere whose radius is about 0.4 of its atom's shortest bond.", "A label such as Ti1 counts that element's sites, in the structure's order.", "The values with spin–orbit coupling rest on a further run, with no atom moved and the spins started along c. All the others leave it out.", "r²SCAN can give a metal moments that are too large, or that the real one lacks, and can choose the wrong order."], "caution": "Some of these results are doubtful; see the notes after them.", "values": {"magnetic_order": "antiferromagnetic", "kind_of_order_is_decided_in_this_method": false, "net_moment_μB_per_formula_unit": 0.0, "site_moments_μB": {"Ti1": [0.78, -0.78], "Ti2": [0.75, -0.75], "Ti3": [0.77, -0.77]}, "with_spin_orbit": {"sizes_of_spin_moments_μB": {"Ti": 0.76}}, "without_it_on_the_same_k_points": {"sizes_of_spin_moments_μB": {"Ti": 0.76}}, "list_of_orders": [{"order": "the ground state's order (spins opposed in none of the Ti2–Ti3 pairs at 2.79 Å, none of the Ti1–Ti2 pairs at 2.82 Å, none of the Ti3–Ti3 pairs at 2.96 Å and all of the Ti1–Ti1 pairs at 3.89 Å)", "energy_meV_per_magnetic_atom": -11.9}, {"order": "spins opposed in none of the Ti2–Ti3 pairs at 2.79 Å, none of the Ti1–Ti2 pairs at 2.82 Å, all of the Ti3–Ti3 pairs at 2.96 Å and all of the Ti1–Ti1 pairs at 3.89 Å", "energy_meV_per_magnetic_atom": -2.9}, {"order": "parallel spins", "energy_meV_per_magnetic_atom": 0}, {"order": "spins opposed in all of the Ti2–Ti3 pairs at 2.79 Å, none of the Ti1–Ti2 pairs at 2.82 Å, none of the Ti3–Ti3 pairs at 2.96 Å and none of the Ti1–Ti1 pairs at 3.89 Å", "energy_meV_per_magnetic_atom": 6.6}]}, "structure": {"cell": {"a": 2.848, "b": 3.89, "c": 14.164}, "sites": [["Ti", "1a", 0, 0, 0], ["Ti", "2q", 0, 0, 0.199], ["Ti", "2q", 0, 0, 0.3957], ["Au", "1h", 0.5, 0.5, 0.5], ["Zn", "2t", 0.5, 0.5, 0.0982], ["Zn", "2t", 0.5, 0.5, 0.2964]], "relaxed_in": "r²SCAN", "starting_structure": "a calculated one from the Alexandria database"}, "ground_state": {"method": "r²SCAN", "program": "dft", "energy_above_hull_meV_per_atom": 30}, "notes_on_the_results": {"notes": ["By their coarse meshes of k-points, the list's energies can be several meV off.", "The crystal's relaxation began in space group P4/mmm with 10 atoms in the primitive cell, and didn't keep that symmetry.", "The magnetic order is undecided, since the orders that were compared may have ended in different structures or states. The values are for the one that ends lowest. Spins are parallel out to 2.96 Å, and opposed in all of the Ti1–Ti1 pairs at 3.89 Å and in all of the Ti2–Ti2 pairs at 3.89 Å. The spins form alternating (010) layers, 3.9 Å apart. In the usual tetragonal axes of the undistorted crystal, they are (100) layers.", "This is the lowest state found from 36 collinear starts. The list's distances and energies, per Ti, are from rougher runs with fewer k-points, on one structure close to the final one. With the two compared states relaxed and with the full k-points, this state lies 10.4 meV per Ti below parallel spins. The list leaves out further states."]}}